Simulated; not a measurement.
{"formula": "LuVO4", "space_group": "I4_1/amd", "property": "point defect", "of": {"defect": "O vacancy"}, "method": {"name": "r²SCAN supercell at one k-point, searched from several starting structures in PBEsol, corrected for its size, and set against HSE06's band edges", "program": "VASP 6.6.1, with our DFT code for the band edges and the permittivity, and pydefect 0.10.1 for the correction", "known_error": "Seven anion vacancies' levels were 0.6 eV from measured ones on average; formation energies were 0.5 eV off for Schottky and Frenkel pairs, nearly all in halides, and a like calculation of neutral oxygen vacancies was 0.8 eV off."}, "notes": ["Only the nearest neighbours are listed, so longer bonds may be left out. In such a compound of V, HSE06's gap may be too wide as well as too narrow, and the levels' depths err with it. The edges' error also passes into the formation energies of charged states, and of those with a shallow or localised carrier.", "The remaining notes are on the crystal's structure and ground state.", "In our tests on thirteen oxides of pentavalent V, the gap in r²SCAN was from 13% narrower than the measured one to 30% wider, and more often wider."], "caution": "Some of these results are doubtful; see the notes after them.", "values": {"host_band_gap_eV": 4.48, "stable_charges": [2, 1, 0], "further_charges_may_be_stable": true, "transition_levels": [{"charges": "+2/+1", "above_valence_band_eV": 3.28, "below_conduction_band_eV": 1.2}, {"charges": "+1/0", "above_valence_band_eV": 3.6, "below_conduction_band_eV": 0.88}], "formation_energy_with_fermi_level_at_valence_band_top_eV": {"+2": -4.39, "+1": -1.11, "0": 2.48}, "formation_energy_with_fermi_level_in_mid_gap_eV": 0.09, "growth_for_these_energies": {"favours_the_defect": "most", "chemical_potentials_from_elements_at_0_K_eV": {"O": -3.14}, "in_equilibrium_with": ["solid LuVO₃ from the Materials Project"]}, "opposite_growth": {"chemical_potentials_from_elements_at_0_K_eV": {"O": -1.1}, "in_equilibrium_with": ["O₂ gas at 1000 K and 1 bar"], "adds_to_formation_energy_eV": 2.04}, "unpaired_electrons": {"+2": 0, "+1": 1, "0": 0}, "capture_of_a_carrier": {"charge_before": 1, "captures": "hole", "zero_phonon_line_eV": 3.28, "relaxation_energy_eV": 2.51, "mean_phonon_energy_meV": null, "huang_rhys_factor": null, "classical_barrier_to_nonradiative_capture_eV": null, "emission_peak_if_radiative_eV": null, "emission_width_at_300_K_eV": null}}, "structure": {"origin_choice": 2, "cell": {"a": 7.016, "c": 6.215}, "sites": [["Lu", "4a", 0, 0.75, 0.125], ["V", "4b", 0, 0.25, 0.375], ["O", "16h", 0, 0.0631, 0.1996]], "relaxed_in": "r²SCAN", "starting_structure": "a measured one from the Crystallography Open Database"}, "ground_state": {"method": "r²SCAN", "program": "our DFT code", "energy_above_hull_meV_per_atom": 0, "magnetic_order": "none"}, "notes_on_the_results": {"notes": ["Charges from +2 to 0 were calculated, in a supercell of 72 atoms whose images lie 9.9 Å apart. There, at one mean-value k-point, away from Γ, VASP relaxed about twelve defect structures with PBEsol, and then, with r²SCAN, the best at each charge that the defect held. A relaxation stops, often at its first step in the second functional, once it is predicted to gain under 4 meV more in the first or 8 meV in the second, and that gain is counted. One that runs out of steps may have up to 50 meV left. The size correction (after Kumagai and Oba) uses a static permittivity of 9.4 to 16.0 by axis.", "Aligned by the mean electrostatic potential, HSE06's valence-band top lies 0.68 eV below r²SCAN's, and its conduction-band bottom 0.51 eV above r²SCAN's, whose gap is 3.28 eV with the supercell's settings. Unless it is said below, a deep level stays put while those edges move, so its depth changes by that edge's shift.", "At a charge of +2, one V atom nearby moves 1.0 Å away from the site, and then has 4 O at 1.67 to 1.90 Å. At a charge of +1, with one unpaired electron and 82% of the atoms' spin on one V, its nearest V (at first 1.71 Å away) moves about 0.1 Å outwards. At a charge of 0, its nearest V (at first 1.71 Å away) moves about 0.1 Å outwards.", "At a charge of +1 the defect can capture a hole from the valence-band top, which frees 3.28 eV. The atoms then move, and give 2.51 eV to phonons, so the emission peaks at 0.77 eV. Of that relaxation, 0.50 eV is the correction for the cell's size, mostly for the ions' polarisation beyond it. The motion and its forces are only those within the cell. By the forces that set off that motion, the phonons' mean energy is 29 meV, and so the Huang–Rhys factor is 88. That makes the band 0.63 eV wide at half its height in the cold, and 0.89 eV at 300 K. The two states' parabolas cross 0.06 eV up, which is the classical barrier to capture without light. Any error in HSE06's gap passes into these energies. The final charge also has a metastable structure, and it wasn't tested whether the atoms would pass through that. If they do, the relaxation energy includes the further fall from it, and one pair of parabolas doesn't describe the move. So the phonons' energy, the Huang–Rhys factor, the width and the barrier are in doubt. By these energies so much of what the capture frees goes to phonons that it would hardly give light, so its peak and width are only for information. The hole is taken from its band's edge, though by this method it first traps itself in this crystal, by perhaps 0.29 eV, which would lower the zero-phonon line by as much. In our tests in GaN, this method's emission peaks were 0.15 to 0.9 eV too low.", "No run was made at a negative charge, since the search stops where PBEsol shows no level of the defect's own for more electrons, so such a state isn't ruled out.", "O₂ is taken as no richer than at 1000 K and 1 bar, and all else is at 0 K. With the Fermi level less than 2.20 eV above the valence-band top its energy is below zero, so it would form until it had pushed the Fermi level back.", "At +2 the search also started with the cation that has lost its O bonded to another anion nearby. Where that left a charge with several likely forms, r²SCAN relaxed each, and chose among them. A lower form that none of the starts leads to isn't ruled out."]}, "run_times": {"this_property": ["Our DFT code, r²SCAN single point (12 atoms, 4×4×4 k-mesh): 7 s on 4 vCPUs (AMD EPYC).", "Our DFT code, HSE06 single point (12 atoms, 32 k-points): 12 s on 16 vCPUs (AMD EPYC).", "Our DFT code, r²SCAN single point with band energies (12 atoms, 5×5×5 k-mesh, bands at 4 k-points): 6 s on 4 vCPUs (AMD EPYC).", "Our DFT code, r²SCAN DFPT Γ-point phonons, permittivity and Born charges with their ground state (12 atoms, 4×4×4 k-mesh, further k-points of its own for the field's response): 11 s on 16 vCPUs (AMD EPYC).", "pydefect, finite-size charge corrections, 16 runs: 2 to 5 s each on 4 vCPUs, summing to 50 s.", "Its runs, timed or not, include those on the perfect crystal, and any on an element, but not those behind its hull of competing phases."]}}